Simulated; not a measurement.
{"property": "capture of carriers at a defect's level", "host": "monoclinic HfO₂", "formula": "HfO2", "space_group": "P2_1/c", "defect": "Ba on a site of Hf next to Y on a site of Hf", "symbol": "Ba_Hf–Y_Hf", "level": "(+2/+1)", "method": "Every value is calculated by DFT, and not measured, in our plane-wave PAW DFT code. Each is under its method's name: the screened hybrid HSE06; DD-r²SCAN, which is r²SCAN with a share of 1/ε∞ = 0.22 of unscreened exact exchange; the middle-range hybrid HISS; or plain r²SCAN, whose gap is too narrow. The cell has 144 sites, on r²SCAN's lattice, with one mean-value k-point and smooth cutoffs centred on 510 eV (HSE06 and HISS) and 540 eV (DD-r²SCAN and r²SCAN). Each charge's start came from a search of many sites, shapes and spins in r²SCAN and HSE06, on an earlier build. HSE06 relaxed those starts. To find two states that a downhill path joins, one charge's structure is then given the other charge and relaxed. Each method relaxed both states at those spins, and followed each along the line through the minima, with closed shells kept unpolarised. Lower electronic states were searched for at both minima's structures, and not at the other points. The points take a looser SCF tolerance than the default, which moved a test's energy by under 0.2 meV. Where the carrier leaves its orbital on the defect, the difference of the two curves is extended as a straight line. Levels have Kumagai and Oba's correction (Phys. Rev. B 89, 195205), and count from that method's own band edges. The ions beyond the cell are added, as a second vibration that a point charge displaces, to the relaxation energies, Huang–Rhys factors, light, barriers and cross-sections. Cross-sections follow Alkauskas, Yan and Van de Walle (Phys. Rev. B 90, 075202), on each method's anharmonic curves. All take HSE06's electron–phonon coupling with the bands within 26 meV of the edge, uncorrected for the cell's charge, and a point charge's Sommerfeld factor at HSE06's harmonic mean mass. That analysis is by our own code. There is no spin–orbit coupling, dispersion term, vibrational entropy or narrowing of the gap by vibrations.", "lab_check": {"result": "This kind missed most of the marks that were set before it was compared with measurements. Only its levels passed. The figures are HSE06's, mostly for Si, Ge and GaN, and no gate oxide or silicon nitride was checked.", "levels": "Passed in HSE06 and DD-r²SCAN, and missed in the other two. 55 of 57 were found, and missed by 0.13 eV on average (10% of the gap), and by up to 0.67. DD-r²SCAN's missed by 0.13, HISS's by 0.18 and r²SCAN's by 0.28. Differences within a host missed by 0.14 eV, which is 90% of their mean size, though those over 0.2 eV had the right sign in 93% of pairs. The only three in oxides (Ga₂O₃ and ZnO) were all about 0.4 eV too shallow (34 to 71% of their depth). HSE06's gaps of GaN and AlN are 8% too narrow, and the other hybrids' 5 to 16% too wide. Oxides' gaps may be further off.", "relaxation_energies": "Missed. 20 were too large by 0.17 eV on average (53% of the measured mean), as an offset and not a factor, and the other hybrids' were larger still. In GaN about 0.07 eV of that comes from how the measured ones are defined. Changes within a host were good to 28%, and those over 0.1 eV had the right sign in 96% of pairs. Ten phonon energies were 37% too low, largely as they leave out the ions beyond the cell.", "light": "Missed. All 16 energies were too low, by 0.45 eV on average (17%; DD-r²SCAN's missed by 12% and HISS's by 11%) and by up to 1.3 in ZnO, though changes over 0.2 eV within a host all had the right sign. Ten widths in GaN were within 11% on average, but their order was unreliable.", "cross_sections": "Missed badly. 30 of 44 got a value. The 16 that release under three times their relaxation energy were off by a median factor of 10, and by up to 10⁵. The other 14 were off by a median factor of about 6,000, and by up to 10¹⁰ or more, nearly all too low, as were all 7 at attractive centres.", "barriers": "Missed. The cross-sections' own had a value for only 11, which missed by 0.02 eV on average, or as much as their size. Of the 16 classical barriers on the curves, 8 were under 0.1 eV, and the rest were 0.12 to 2.3 eV. So a high barrier or a small cross-section here doesn't show that the real capture is slow."}, "known_error": "A random sample, of 69 levels of 25 defects, was repeated in HSE06 in a cell about twice as large, at one k-point. In gaps over 2 eV the levels moved by 0.3% of the gap on average, the relaxation energies by 1.5% of their mean and the barriers by 5% of theirs. In narrower gaps those were 1.3%, 7% and 27%, the last mostly in a few cases. Cross-sections typically moved under twofold, but at worst by over 10⁵ (in Ge). By the later, fuller set of those repeats, about one in nine distances between the minima, and one in seven Huang–Rhys factors, moved by 10% or more. Searching 26 crossings in all coordinates changed their barriers by about 20% of their mean, and lowered 5 by over 0.1 eV. In a small cell, VASP's HSE06 repeated 172 sums of the two relaxation energies to 0.3% of their mean in the wider gaps, and to 0.5% in the narrower. In one more it ended in another electronic state, and was 55% higher. A barrier that rests on an extended curve is rough. Searching 61 defects again, with three times the random moves, found a lower state at 7 of their 183 stable charges (4%).", "definitions": "Q is the mass-weighted distance along the straight line from the higher charge's minimum (x = 0) to the lower's (x = 1). A charge's relaxation energy is its energy at the other's structure above its own minimum. Its phonon energy is from the cell's curvature along Q about that minimum, and its Huang–Rhys factor counts the phonons in its relaxation. A barrier on the curves is the least classical energy at which the two states meet, with the carrier at its band's edge. Tunnelling or a crossing off the line can make a real activation energy far lower, and a repulsive centre's field adds to it. Marcus's is (released − λ)²/4λ, for the mean relaxation energy λ, where the two are within twofold. A capture is inverted if it releases more than the final charge's relaxation energy. Light's energies are vertical ones, between the level and that band's edge. They're given where they lie in the gap and both charges keep the carrier on the defect, and don't show that it glows. A width is at half height, for a Gaussian. It takes one vibration along the line for all those in the cell, and so is narrower than they would give wherever soft and stiff ones both take part. A cross-section is for direct capture by many phonons alone, into one final structure, and is the coefficient over √(3kT/m), with the density-of-states mass. It leaves out capture through excited or hydrogen-like states, other vibrations, Auger capture and light, so a real one can be far larger. The carrier is taken to be in its band, though many oxides trap holes by themselves. A host's atom between the sites, with an empty site beside it, has sometimes just swung aside by about 1 Å, with its bonds whole. A small v is a vacancy.", "notes_with_values_in_HSE06_unless_they_name_another_method": ["In this host HSE06 traps a hole with no defect, about 0.11 eV from its band's edge. So a defect binds one only by as much as its level is deeper than that.", "Some of these results are doubtful; see the notes after them."], "band_gap_eV": {"HSE06": 5.72, "DD-r²SCAN": 6.58, "HISS": 6.58, "r²SCAN": 4.59}, "level_above_valence_band_eV": {"HSE06": 0.46, "DD-r²SCAN": 0.89, "HISS": 0.9, "r²SCAN": -0.17}, "distance_between_the_minima_u½Å": {"HSE06": 3.42, "DD-r²SCAN": 3.5, "HISS": 3.65, "r²SCAN": 2.96}, "longest_move_of_an_atom_Å": {"HSE06": 0.29, "DD-r²SCAN": 0.29, "HISS": 0.28, "r²SCAN": 0.22}, "part_of_each_relaxation_energy_from_ions_beyond_the_cell_eV": 0.28, "states": [{"charge": 2, "net_spin_μB": 3, "structure_in_HSE06": "One Ba lies 0.34 Å from a 7-fold site of Hf, with 8 O at 2.40 to 3.23 Å. One Y lies 0.36 Å from a 7-fold site of Hf, with 7 O at 2.09 to 2.43 Å. Those two atoms are 3.57 Å apart. Of the host's other atoms, these have drawn together: O–O from 2.53 to 1.46 Å.", "relaxation_is_a_rough_one_from_an_extended_curve_in": "HSE06, DD-r²SCAN, HISS and r²SCAN", "relaxation_energy_eV": {"HSE06": 1.25, "DD-r²SCAN": 1.2, "HISS": 1.38, "r²SCAN": 0.75}, "phonon_energy_meV": {"HSE06": 28, "DD-r²SCAN": 28, "HISS": 27, "r²SCAN": 20}, "Huang_Rhys_factor": {"HSE06": 38.0, "DD-r²SCAN": 36.0, "HISS": 43.0, "r²SCAN": 26.0}}, {"charge": 1, "net_spin_μB": 2, "structure_in_HSE06": "One Ba lies 0.37 Å from a 7-fold site of Hf, with 9 O at 2.41 to 3.36 Å. One Y lies 0.36 Å from a 7-fold site of Hf, with 7 O at 2.09 to 2.42 Å. Those two atoms are 3.57 Å apart. Of the host's other atoms, these have drawn together: O–O from 2.53 to 1.46 Å.", "relaxation_energy_eV": {"HSE06": 1.53, "DD-r²SCAN": 1.57, "HISS": 1.58, "r²SCAN": 1.01}, "phonon_energy_meV": {"HSE06": 29, "DD-r²SCAN": 29, "HISS": 29, "r²SCAN": 28}, "Huang_Rhys_factor": {"HSE06": 47.0, "DD-r²SCAN": 48.0, "HISS": 49.0, "r²SCAN": 29.0}}], "electron_capture": {"reaction": "Ba_Hf–Y_Hf(+2) + e⁻ → Ba_Hf–Y_Hf(+1)", "centre": "attractive", "energy_released_eV": {"HSE06": 5.26, "DD-r²SCAN": 5.69, "HISS": 5.68, "r²SCAN": 4.76}, "barrier_rests_on_an_extended_curve_in": "HSE06, DD-r²SCAN, HISS and r²SCAN", "barrier_on_the_curves_eV": {"HSE06": "over 2.5", "DD-r²SCAN": "over 2.5", "HISS": "over 2.5", "r²SCAN": "over 2.5"}, "Marcus's_barrier_eV": {"HSE06": "over 2.5", "DD-r²SCAN": "over 2.5", "HISS": "over 2.5", "r²SCAN": "over 2.5"}, "emitted_light_eV": {"HSE06": 3.74, "DD-r²SCAN": 4.12, "HISS": 4.1, "r²SCAN": 3.75}, "its_width_at_0_K_eV": {"DD-r²SCAN": 0.61, "HISS": 0.59, "r²SCAN": 0.46}, "doubts_on_the_cross_section": "In HSE06 the capture releases over three times its relaxation energy, where one vibration gives far too little, and other routes usually take over. The coupling was taken at a minimum beyond the stretch over which the curves follow one orbital, so it may be another orbital's. An attractive centre often captures much faster through its hydrogen-like states.", "direct_multiphonon_cross_section_at_300_K_cm²": {"HSE06": "under 1e-24", "DD-r²SCAN": "under 1e-24", "HISS": "under 1e-24", "r²SCAN": "under 1e-24"}, "in_HSE06": {"coupling_eV_per_u½Å": 0.0072, "coupling_taken_at": "Ba_Hf–Y_Hf(+2)", "Sommerfeld_factor_at_300_K": 21.0}}, "hole_capture": {"reaction": "Ba_Hf–Y_Hf(+1) + h⁺ → Ba_Hf–Y_Hf(+2)", "centre": "repulsive", "energy_released_eV": {"HSE06": 0.46, "DD-r²SCAN": 0.89, "HISS": 0.9, "r²SCAN": -0.17}, "barrier_rests_on_an_extended_curve_in": "HSE06, DD-r²SCAN, HISS and r²SCAN", "barrier_on_the_curves_eV": {"DD-r²SCAN": 0.02, "HISS": 0.05}, "Marcus's_barrier_eV": {"HSE06": 0.16, "DD-r²SCAN": 0.04, "HISS": 0.06, "r²SCAN": 0.31}, "absorbed_light_that_frees_the_carrier_eV": {"HSE06": 1.98, "DD-r²SCAN": 2.46, "HISS": 2.48, "r²SCAN": 0.83}, "no_cross_section": "No usable electron–phonon coupling was obtained."}, "agreement_between_methods": {"the_level_lies": {"in the gap's lower half": "HSE06, DD-r²SCAN and HISS", "outside the gap": "r²SCAN"}, "the_lower_barrier_on_the_curves_is": {"the hole's": "HSE06, DD-r²SCAN, HISS and r²SCAN"}, "the_electron's_capture_is": {"inverted": "HSE06, DD-r²SCAN, HISS and r²SCAN"}, "the_hole's_capture_is": {"not inverted": "HSE06, DD-r²SCAN, HISS and r²SCAN"}, "range_of_λ_among_the_hybrids_as_percent_of_its_mean": 7}, "atoms_in_HSE06": {"orbital_that_takes_the_carrier": "By Löwdin's projections at x = 0.5 and one k-point, which can make like atoms differ, it has 44% on O12 (mostly p) and 34% on O15 (mostly p), and 8% on the half of the atoms that is furthest from the defect.", "bonds_and_near_distances_that_change_most_Å_from_+2_to_+1": ["O12–O15 2.25 → 2.70", "O12–Ba1 2.666 → 2.527", "O16–Hf2 2.152 → 2.267", "Hf1–O12 2.083 → 1.971", "Hf1–O13 2.189 → 2.269", "Hf1–O17 2.103 → 2.180", "O15–Hf3 2.112 → 2.036"], "columns": "atom | place at x = 0, in Å from the defect's middle | move to x = 1, in Å | moments at x = 0 and 1, in μB | Bader charges likewise", "nearest_atoms": ["Ba1 | 1.26 1.26 0.03 | 0.01 -0.01 -0.03 | 0.11 0.09 | 1.62 1.60", "Y1 | -1.26 -1.26 -0.03 | 0.00 0.00 0.00 | 0.00 0.00 | 2.26 2.26", "O1 | -2.98 -2.26 -0.69 | -0.03 0.06 0.03 | 0.00 0.00 | -1.37 -1.37", "O2 | -2.28 0.55 0.47 | -0.01 -0.01 -0.01 | 0.00 0.00 | -1.36 -1.36", "O3 | -0.36 -2.71 1.28 | 0.00 0.01 0.01 | 0.00 0.00 | -1.40 -1.40", "O4 | -0.13 -0.10 -1.57 | -0.03 0.00 -0.02 | 0.00 0.00 | -0.81 -0.81", "O5 | -0.06 -0.14 1.55 | -0.01 -0.01 -0.01 | 0.01 0.01 | -1.39 -1.39", "O6 | -1.34 -0.48 -2.29 | -0.03 0.00 -0.03 | 0.00 0.00 | -0.71 -0.72", "O7 | 3.47 0.49 0.58 | 0.03 0.02 -0.04 | 0.49 0.48 | -1.05 -1.06", "O8 | 0.06 -2.71 -1.46 | -0.01 0.01 0.00 | 0.00 0.00 | -1.39 -1.39", "O9 | 2.22 3.50 -0.31 | 0.01 -0.01 -0.06 | 0.67 0.69 | -0.91 -0.89", "O10 | -0.01 2.73 -1.63 | -0.01 0.00 -0.02 | 0.01 0.01 | -1.39 -1.40", "O11 | -0.51 2.75 1.25 | -0.03 -0.02 -0.01 | 0.01 0.01 | -1.39 -1.39", "O12 | 1.92 2.20 2.44 | 0.03 -0.01 -0.19 | 0.52 0.00 | -1.01 -1.33", "Hf1 | 3.69 1.11 2.54 | -0.08 0.05 -0.04 | 0.01 0.00 | 2.75 2.74", "Hf2 | 0.61 3.76 2.76 | 0.09 -0.10 0.01 | 0.00 0.00 | 2.78 2.77", "O13 | 5.28 0.06 1.47 | 0.00 0.00 -0.01 | 0.41 0.41 | -1.13 -1.13", "O14 | 2.84 5.62 0.41 | 0.01 0.01 0.00 | 0.21 0.18 | -1.24 -1.26", "O15 | 1.54 2.92 4.54 | -0.13 0.17 0.20 | 0.39 0.00 | -1.12 -1.36", "O16 | -0.41 5.22 3.98 | 0.00 0.02 -0.01 | 0.00 0.00 | -1.41 -1.41", "O17 | 4.75 0.07 4.03 | -0.02 0.01 -0.01 | 0.00 0.00 | -1.39 -1.40", "Hf3 | 0.24 1.49 5.40 | 0.03 0.05 0.01 | 0.01 0.00 | 2.79 2.77", "O18 | 1.04 2.25 7.24 | -0.05 -0.08 0.10 | 0.02 0.00 | -1.36 -1.36"]}, "curves_in_HSE06": {"columns": "x | Q in u½Å | the cell's energy in eV above its own minimum, of Ba_Hf–Y_Hf(+2) | of Ba_Hf–Y_Hf(+1). Brackets mark a point that the curve leaves out, as one charge's electrons are changing their state there or before it, and a dash one that wasn't obtained.", "points": ["-1.31 | -4.47 | 2.635 | (4.214)", "-1.01 | -3.45 | 1.437 | (2.943)", "-0.70 | -2.39 | 0.632 | (2.064)", "-0.38 | -1.30 | 0.171 | (1.526)", "0.00 | 0.00 | 0.000 | (1.242)", "0.25 | 0.85 | 0.063 | 0.695", "0.50 | 1.71 | 0.233 | 0.301", "0.75 | 2.56 | (0.460) | 0.074", "1.00 | 3.42 | (0.614) | 0.000", "1.34 | 4.59 | (0.763) | 0.132", "1.73 | 5.93 | (1.197) | 0.590", "2.14 | 7.32 | – | 1.391", "2.58 | 8.81 | – | 2.592"]}, "host_crystal": {"primitive_cell_Å": ["5.1136 0.0000 -0.0068", "0.0000 5.1816 0.0000", "-0.8647 0.0000 5.2237"], "supercell_matrix": [[-1, 2, -1], [1, 2, 1], [2, -1, -1]], "nearest_image_Å": 12.4, "means_over_directions_in_r²SCAN": {"optical_permittivity": 4.55, "static_permittivity": 17.6, "mean_longitudinal_optical_phonon_meV": 83}, "masses_of_one_band_and_valley_in_HSE06": {"electron": {"density_of_states": 1.6, "harmonic_mean": 1.3}, "hole": {"density_of_states": 3.1, "harmonic_mean": 2.7}}}, "notes_on_the_results": {"notes_with_values_in_HSE06_unless_they_name_another_method": ["The search for starts, in HSE06 or r²SCAN, met a state well under its own lowest Ba_Hf–Y_Hf(+2), at this charge or another, in which the host had rearranged further or another defect had formed. That state wasn't taken as a start.", "In the search for starts Ba_Hf–Y_Hf(+2) had another spin within 0.1 eV, so its spin is undecided.", "This Ba_Hf–Y_Hf(+1) lies 0.31 eV above the lowest that was found at that charge, which is no longer the defect as it's named. The level between the two charges' lowest states is at 0.15 eV from the valence band's edge.", "The search for starts, in HSE06 or r²SCAN, met a state well under its own lowest Ba_Hf–Y_Hf(+1), at this charge or another, in which the host had rearranged further or another defect had formed. That state wasn't taken as a start.", "In HSE06 the carrier changes its orbital on the defect between the minima. The curves keep to one orbital, so barriers beyond that change are less sure.", "In r²SCAN the level lies outside the gap, so one of the two charges would give up its carrier to a band.", "With no defect, this host traps two holes in HSE06 as an O–O bond, and this level is little deeper than that, if at all. "]}, "run_times": ["HSE06 relaxation and search for lower electronic states in our DFT code, 4 runs (144 atoms): 45 to 64 s each on one H100.", "HSE06 in our DFT code: both charges' relaxations, the points of both curves, and the searches for lower electronic states (144 atoms): 361 s on one H100.", "HSE06 relaxation of the perfect supercell, and band edges in the primitive cell, in our DFT code (144 atoms): 19 s on one H200.", "HSE06 electron–phonon couplings with the band edges in our DFT code (144 atoms): 129 s on one H100.", "DD-r²SCAN in our DFT code: both charges' relaxations, the points of both curves, and the searches for lower electronic states (144 atoms): 400 s on one H100.", "DD-r²SCAN relaxation of the perfect supercell, and band edges in the primitive cell, in our DFT code (144 atoms): 17 s on one H200.", "HISS in our DFT code: both charges' relaxations, the points of both curves, and the searches for lower electronic states (144 atoms): 504 s on one H100.", "HISS relaxation of the perfect supercell, and band edges in the primitive cell, in our DFT code (144 atoms): 49 s on one H200.", "r²SCAN in our DFT code: both charges' relaxations, the points of both curves, and the searches for lower electronic states (144 atoms): 1,945 s on 32 vCPUs (AMD EPYC 9755).", "r²SCAN relaxation of the perfect supercell, and band edges in the primitive cell, in our DFT code (144 atoms): 20 s on 32 vCPUs (AMD EPYC)."]}